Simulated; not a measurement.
{"formula": "BaMg2P2", "space_group": "Fddd", "property": "band gap", "method": {"name": "HSE06, without phonons or spin–orbit coupling, but for the values that name the coupling", "program": "dft", "known_error": "In our tests on 150 semiconductors to which it gave 1 to 4 eV, HSE06 missed the measured gap by 0.3 eV on average, and was up to about 1 eV too narrow in ionic ones."}, "notes": ["HSE06's band edges were sought on its k-mesh, at points where the ground state's bands lie at or near their edges, and where its own levels pointed to a narrower gap. So a place that symmetry doesn't fix is usually taken from those bands, and is only rough.", "Coordinates of k are in the reciprocal axes of the conventional cell."], "values": {"band_gap_eV": 1.58, "gap_type": "indirect", "valence_top_at": "near k = (0, 0.44, 0)", "conduction_bottom_at": "Γ", "least_direct_gap_eV": 1.63, "least_direct_gap_at": "Γ", "band_gap_with_spin_orbit_eV": 1.58}, "structure": {"origin_choice": 2, "cell": {"a": 8.371, "b": 10.764, "c": 11.177}, "sites": [["Ba", "8a", 0.125, 0.125, 0.125], ["Mg", "16g", 0.125, 0.125, 0.4933], ["P", "16f", 0.125, 0.4247, 0.125]], "relaxed_in": "r²SCAN+rVV10", "starting_structure": "a calculated one from the Alexandria database"}, "ground_state": {"method": "r²SCAN+rVV10", "program": "dft", "energy_above_hull_meV_per_atom": 57, "band_gap_eV": 1.26, "magnetic_order": "none"}, "notes_on_the_results": {"notes": ["At their nearest, the two edges' k-points lie 0.26 Å⁻¹ apart.", "Spin–orbit coupling doesn't change the gap in r²SCAN on this structure, and so is taken not to change HSE06's.", "The remaining notes are on the crystal's structure and ground state.", "The crystal lies 57 meV per atom above another structure of this formula, one from the Materials Project in space group P-3m1."]}, "run_times": {"this_property": ["HSE06 single point with band energies (10 atoms, 4×4×4 k-mesh, bands at 2 k-points): 19 s on 16 vCPUs (Intel Xeon).", "r²SCAN single point, 2 runs (10 atoms): 6 s (36 k-points) and 8 s (192 k-points) on 4 vCPUs (AMD EPYC).", "r²SCAN single point with band energies, 2 runs (10 atoms, 36 k-points): 5 s (bands at 11 k-points) and 9 s (bands at 47 k-points) on 4 vCPUs (AMD EPYC).", "r²SCAN+SOC single point with band energies (10 atoms, 36 k-points, with a search for the band edges over many further k-points): 8 s on 16 vCPUs (AMD EPYC).", "Together these used 9.1 vCPU-minutes.", "Of these, the runs added for a study of the band edges with spin–orbit coupling (methods run: r²SCAN, r²SCAN+SOC) used 4.0 vCPU-minutes.", "A calculation may also rest on runs that weren't added for it."]}}